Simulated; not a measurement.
{"formula": "Sr2Pd2Ag", "space_group": "C2/c", "property": "plasma frequency and Fermi velocity", "method": {"name": "r²SCAN", "program": "The DFT code and BoltzTraP2 26.3.1", "known_error": "In our tests on 28 metals, its plasma frequencies missed the measured ones by 13% in the median and were mostly too high, most of all in the magnets Fe and FeSn, at 1.7 and 2.6 times the measured."}, "notes": ["BoltzTraP2 interpolated the bands from 234 irreducible k-points. The sums over the Fermi surface are at 300 K, without spin–orbit coupling. The plasma frequency is Drude's, unscreened. All electrons are taken to have one mean free path λ, which isn't calculated. Correlations that make electrons heavier are left out."], "caution": "The crystal's structure or ground state is in some doubt; see the notes after the results.", "values": {"plasma_frequency_eV": 3.4, "rms_fermi_velocity_1e5_m_per_s": 6.14, "resistivity_times_mean_free_path_1e-16_ohm_m2": 27.3, "lowest_plasma_frequency_eV": 2.94, "highest_plasma_frequency_eV": 3.82, "resistivity_times_mean_free_path_along_best_axis_1e-16_ohm_m2": 22.9, "resistivity_times_mean_free_path_along_worst_axis_1e-16_ohm_m2": 36.3}, "structure": {"cell": {"a": 10.158, "b": 5.832, "c": 8.507, "beta": 104.6}, "sites": [["Sr", "8f", 0.1494, 0.1447, 0.1505], ["Pd", "8f", 0.1325, 0.3645, 0.5028], ["Ag", "4e", 0, 0.6516, 0.25]], "relaxed_in": "r²SCAN", "starting_structure": "a calculated one from the Open Quantum Materials Database"}, "ground_state": {"method": "r²SCAN", "program": "dft", "energy_above_hull_meV_per_atom": 9, "magnetic_order": "none"}, "notes_on_the_results": {"notes": ["The plasma frequency is 3.82 eV at 13° from a, 3.40 along b and 2.94 at 13° from the normal to the ab plane, with a root mean square of 3.40. On their own k-mesh, these sums have 0.29 states per eV and atom at the Fermi level.", "The resistivity times λ is 22.9 × 10⁻¹⁶ Ω m² at 17° from a, 26.0 along b and 36.3 at 17° from the normal to the ab plane, with a harmonic mean of 27.3.", "The remaining notes are on the crystal's structure and ground state.", "The crystal lies 9 meV per atom above another structure of this formula, one built by analogy with a form of Ca₂Pd₂Ag, in space group Immm."]}, "run_times": {"this_property": ["r²SCAN single point with band energies, 3 runs (10 atoms, 200 k-points): from 13 s (bands at 88 k-points) to 25 s (bands at 320 k-points) on 16 vCPUs (AMD EPYC), summing to 59 s.", "BoltzTraP2, band interpolation and Boltzmann transport, 2 runs (10 atoms): 4 s (4 bands, 88 irreducible k-points) and 4 s (5 bands, 234 irreducible k-points) on 4 vCPUs (Intel Xeon).", "Together these used 16 vCPU-minutes."]}}